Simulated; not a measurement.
{"formula": "LiFePO4", "space_group": "Pnma", "property": "relaxed structure and ground state", "method": {"name": "PBE+U (U = 3.5 eV on Fe)", "program": "dft", "in_general": "The crystal is relaxed with density functional theory in a plane-wave PAW code, using PBE+U, with spin. That is PBE, a GGA functional, with Dudarev's U of 2.4 eV on V, 2.8 eV on Cr, 3.9 eV on Mn, 3.5 eV on Fe, 3.32 eV on Co, 6.2 eV on Ni, 4.38 eV on Mo and 6.2 eV on W. DFT starts from a learned potential's guess (PET-MAD or PET-OMat) where that lies near the starting structure, and from the starting structure too where the guess goes far. A few collinear magnetic orders are tried wherever a moment survives, and the relaxation keeps the starting symmetry unless such an order, or an order of the orbitals, lowers it. All this is at 0 K, for perfectly ordered crystals, without zero-point energy, spin–orbit coupling or long-range dispersion forces. Each U acts on the metal's d orbitals, made orthogonal to its neighbours' orbitals. The values are those that Wang et al. use (2021, Sci. Rep. 11, 15496), but we refitted V's, Cr's and Fe's to measured enthalpies, since theirs act on other orbitals and are too strong on these. With a U the d electrons can settle in several states. So where a magnetic ion's electrons have a choice of orbitals, or a magnet has little or no gap, the DFT code searches for the lowest state within the cell. Where its orbitals have less symmetry than the crystal, the atoms are free to follow.", "caveats": ["The reference energies of O₂, F₂, Cl₂ and each metal with a U, and most values of U, were fitted to measured formation enthalpies, which may have included this crystal's."]}, "caution": "Some of these results are doubtful; see the notes after them.", "structure": {"cell": {"a": 10.475, "b": 6.074, "c": 4.752}, "sites": [["Li", "4a", 0, 0, 0], ["Fe", "4c", 0.2174, 0.25, 0.4739], ["P", "4c", 0.4055, 0.25, 0.9177], ["O", "4c", 0.0425, 0.25, 0.7094], ["O", "4c", 0.404, 0.25, 0.2413], ["O", "8d", 0.1653, 0.5464, 0.2846]], "relaxed_in": "PBE+U (U = 3.5 eV on Fe)", "starting_structure": "a measured one from the Crystallography Open Database", "before_relaxation": {"space_group": "Pnma", "cell": {"a": 10.336, "b": 6.006, "c": 4.693}, "sites": [["Li", "4a", 0, 0, 0], ["Fe", "4c", 0.2178, 0.25, 0.4749], ["P", "4c", 0.4051, 0.25, 0.9184], ["O", "4c", 0.0426, 0.25, 0.7055], ["O", "4c", 0.4029, 0.25, 0.2431], ["O", "8d", 0.1657, 0.5468, 0.285]]}}, "values": {"volume_Å3_per_atom": 10.8, "density_g_per_cm3": 3.47, "formation_energy_eV_per_atom": -2.388, "band_gap_eV": 3.45, "least_direct_gap_eV": 3.49, "magnetic_order": "antiferromagnetic", "net_spin_moment_μB_per_formula_unit": 0.0, "largest_atomic_spin_moment_μB": 3.43}, "measured": ["Measured at 293 K: a = 10.336 Å, b = 6.006 Å and c = 4.693 Å (Janssen et al., Chemistry of Materials, 2013; COD 4001845). The relaxed volume is 3.8% larger. In the measured cell, the relaxed fractional coordinates put every atom within 0.02 Å of its measured place."], "notes_on_the_results": {"notes": ["Relaxed LiFePO₄: space group Pnma, 28 atoms in the primitive cell, 10.80 Å³ per atom, 3.47 g/cm³", "Neighbours: Li has 6 O (2 at 2.10, 2 at 2.20 and 2 at 2.22 Å) [LiO₆ octahedron, angles 71 to 109°]. Fe has 6 O at 2.09 to 2.28 Å [FeO₆ octahedron, angles 66 to 119°]. P has 4 O (1 at 1.54, 1 at 1.56 and 2 at 1.58 Å). O1 has 1 P at 1.56 Å, 2 Li at 2.10 Å and 1 Fe at 2.15 Å. O2 has 1 P at 1.54 Å, 2 Li at 2.20 Å and 1 Fe at 2.25 Å. O3 has 1 P at 1.58 Å, 2 Fe at 2.09 and 2.28 Å and 1 Li at 2.22 Å. The shortest Li–Li distance is 3.04 Å, Li–Fe 3.33 Å and Fe–Fe 3.92 Å.", "Formation energy: −2.388 eV per atom, from bcc Li (space group Im-3m), Fe's fitted energy, black P (space group Cmce; measured enthalpies usually start from red P or else from white P, which lies higher) and O₂'s fitted energy.", "Magnetism: antiferromagnetic, with no net moment. Spins are opposed in all of the Fe–Fe pairs at 3.92 Å and in none at 4.75 Å. The spins form alternating (010) layers, 3.0 Å apart. The moments within atomic spheres, whose radii are about 0.4 of each atom's shortest bond and so grow with it, are Fe ±3.43 μB.", "This is the lowest state found from 14 collinear starts. On the structure relaxed from parallel spins, rougher runs with fewer k-points give the states these energies in meV per Fe, by the share of Fe–Fe pairs that are opposed: this order (all at 3.92 Å, all at 5.48 Å and none at 5.65 Å), −14.9; all at 3.92 Å, none at 5.48 Å and all at 5.65 Å, −12.4; half at 3.92 Å, half at 5.48 Å and none at 5.65 Å, −9.6; half at 3.92 Å, half at 5.48 Å and half at 5.65 Å, −9.5; parallel, 0. With the full k-points, and relaxed only where that promised a gain, this state lies 14.9 meV per Fe below parallel spins. Relaxing this order promised next to no gain, so its structure is the one to which the parallel start relaxed. The list leaves out further states, from −9.5 up.", "Occupations of the d shells' natural orbitals, out of 1 for each spin, with U = 3.5 eV on Fe: Fe, majority 1.00 × 3, 0.99 × 2 and minority 0.99, 0.10, 0.09, 0.04, 0.03.", "These electrons may settle in several states, and this is the lowest that a search found in this cell.", "Band gap (PBE+U): 3.45 eV, indirect, from a point near k = (0, 0.5, 0.44) to Γ. The least direct gap is 3.49 eV, at Γ. Here k is in the reciprocal axes of the conventional cell."]}, "run_times": {"this_calculation": ["The learned potential PET-OMat, first guess at the structure, which DFT may not use (28 atoms): 9 s on 4 vCPUs (Intel Xeon).", "PBE+U single point, 15 runs (28 atoms): from 6 s (24 k-points, light settings) to 72 s (24 k-points, spin-polarised, light settings) on 4 vCPUs, summing to 8.9 min.", "PBE+U single point, 11 runs (spin-polarised): from 9 s (56 atoms, 12 k-points, light settings) to 45 s (28 atoms, 126 k-points) on 16 vCPUs, summing to 3.5 min.", "PBE+U search for the lowest filling of the orbitals, 3 runs (28 atoms, spin-polarised, light settings): from 20 s (8 k-points) to 87 s (12 k-points) on 4 vCPUs, summing to 2.7 min.", "PBE+U relaxation, 2 runs (28 atoms, 36 k-points, spin-polarised): 43 s (7 steps) and 2.8 min (9 steps) on 16 vCPUs.", "PBE+U single point with band energies, 2 runs (28 atoms, 126 k-points, spin-polarised): 36 s (bands at 18 k-points) and 44 s (bands at 73 k-points) on 16 vCPUs (AMD EPYC).", "Together these used 3.0 vCPU-hours."]}}